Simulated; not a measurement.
{"formula": "PbFeO(BO3)", "space_group": "Pnma", "property": "refractive index and optical absorption", "method": {"name": "r²SCAN+U by independent particles, moved to HSE06's gap, without excitons, local fields, phonons or spin–orbit coupling", "program": "dft", "known_error": "We have no test on magnets, and in our tests on 54 other crystals with direct gaps over 1.2 eV, it missed the refractive index measured below the gap by 3% on average."}, "notes": ["In a magnet one shift for all transitions is crude, and those within an ion's own shell, which colour many such crystals, are missing. If p, d or f levels of Pb form a band edge, spin–orbit coupling mixes them, which can brighten a weak or forbidden transition, though not one that parity forbids.", "The onsets share the error of HSE06's gap. In our tests on 44 magnetic insulators of 3d metals, HSE06 missed the measured gap, mostly an edge of absorption, by 0.7 eV on average, and was usually too wide.", "Coordinates of k are in the reciprocal axes of the conventional cell.", "The remaining notes are on the crystal's structure and ground state.", "In our tests on oxides, the gap in r²SCAN with a U missed measured ones by 0.5 eV on average, and was about as often too wide as too narrow.", "r²SCAN+U can choose the wrong magnetic order, or give one to a crystal that really has none."], "values": {"refractive_index_at_long_wavelengths": 2.1, "electronic_permittivity": 4.39, "refractive_index_at_589_nm": 2.18, "refractive_index_at_589_nm_by_polarisation": {"along a": 2.08, "along b": 2.25, "along c": 2.21}, "birefringence_at_long_wavelengths": 0.145, "birefringence_at_589_nm": 0.172, "abbe_number": 16, "onset_of_direct_absorption_at_1_per_μm_eV": 3.57, "onset_above_band_gap_eV": 0.04, "onset_of_direct_absorption_at_10_per_μm_eV": 3.68, "direct_absorption_at_589_nm_per_μm": 0, "efficiency_of_an_ideal_solar_cell_0.5_μm_thick_by_direct_absorption_percent": 1.0}, "structure": {"cell": {"a": 7.125, "b": 6.01, "c": 8.301}, "sites": [["Pb", "4c", 0.0704, 0.25, 0.3584], ["Fe", "4a", 0, 0, 0], ["B", "4c", 0.2801, 0.25, 0.7677], ["O", "4c", 0.1802, 0.25, 0.9098], ["O", "4c", 0.3981, 0.25, 0.382], ["O", "8d", 0.168, 0.5513, 0.1969]], "relaxed_in": "r²SCAN+U (U = 2.5 eV on Fe)", "starting_structure": "a measured one from the Crystallography Open Database"}, "ground_state": {"method": "r²SCAN+U", "program": "dft", "energy_above_hull_meV_per_atom": 0, "magnetic_order": "antiferromagnetic"}, "notes_on_the_results": {"notes": ["Every transition is moved up by 0.88 eV, which makes the least direct gap 3.53 eV, as in HSE06. That is also its band gap, to within 0.02 eV.", "The transition across r²SCAN+U's least direct gap, at the zone-boundary point k = (0, 0.5, 0), is weak: its Kane energy 2|p|²/m is 0.09 eV, as a mean over polarisations (0.24 along a, 0.03 along b and 0.00 along c). That is summed over the 2 transitions within about 0.03 eV of the lowest. The first transition at that point whose mean Kane energy is 1 eV or more lies 1.88 eV higher.", "The polarisations' onsets lie close together: their spread, from where one reaches 1 per μm to where all do, is 0.05 eV.", "Up to 11 eV, the mean ε₂, smoothed, has peaks of 2.2 at 3.8 eV, 2.7 at 4.4 eV, 4.8 at 6.1 eV and 4.6 at 7.5 eV."]}, "run_times": {"this_property": ["HSE06 single point with band energies (28 atoms, 24 k-points, bands at 6 k-points, spin-polarised): 1.7 min on 16 vCPUs (AMD EPYC).", "r²SCAN+U single point with independent-particle optics, 2 runs (28 atoms, 120 k-points, spin-polarised): 72 s (1 k-point for the optics, 63 empty bands) and 29 min (99 empty bands) on 16 vCPUs (AMD EPYC).", "Together these used 8.4 vCPU-hours."]}}